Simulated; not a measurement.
{"formula": "NaMnPaN3", "space_group": "C2/m", "property": "band gap", "method": {"name": "HSE06, without phonons or spin–orbit coupling, but for the values that name the coupling", "program": "dft", "known_error": "In our tests on 44 magnetic insulators of 3d metals, HSE06 missed the measured gap, mostly an edge of absorption, by 0.7 eV on average, and was usually too wide."}, "notes": ["Whether the gap is direct is judged in the zone of the magnetic cell, which is twice as large as the crystal's primitive cell and folds its bands.", "HSE06 can hold up moments and open a false gap in a compound that is really a metal, as many with one d electron or a mixed valence are.", "That is with the moments along c, and is only an estimate, since a magnet's band edges may be other states in the two methods.", "The remaining notes are on the crystal's structure and ground state.", "Few compounds of Pa have been made, so a missing competing phase is likelier than usual.", "r²SCAN can choose the wrong magnetic order, or give one to a crystal that really has none."], "values": {"band_gap_eV": 1.4, "gap_type": "indirect", "least_direct_gap_eV": 1.52, "band_gap_with_spin_orbit_eV": 1.37}, "structure": {"cell": {"a": 12.982, "b": 3.768, "c": 6.723, "beta": 104.79}, "sites": [["Na", "4i", 0.1516, 0, 0.0751], ["Mn", "4i", 0.4933, 0, 0.7456], ["Pa", "4i", 0.1519, 0, 0.5909], ["N", "4i", 0.0081, 0, 0.2893], ["N", "4i", 0.3317, 0, 0.6257], ["N", "4i", 0.352, 0, 0.2121]], "relaxed_in": "r²SCAN", "starting_structure": "a calculated one from the Alexandria database"}, "ground_state": {"method": "r²SCAN", "program": "dft", "energy_above_hull_meV_per_atom": 61, "band_gap_eV": 0.46, "band_gap_with_spin_orbit_eV": 0.43, "magnetic_order": "antiferromagnetic"}, "notes_on_the_results": {"notes": ["The gap with spin–orbit coupling is HSE06's, less the 0.03 eV that the coupling takes from the gap in r²SCAN on this structure.", "The coupling changes the ground state's gap by at most a third, and on average narrows its direct gaps by under a third of the least one, so the bands are taken not to be inverted by it."]}, "run_times": {"this_property": ["HSE06 single point with band energies (24 atoms, 3×3×3 k-mesh, bands at 12 k-points, spin-polarised): 9.7 min on 16 vCPUs (AMD EPYC)."]}}